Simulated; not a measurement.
{"formula": "CaLaPdGa", "space_group": "F-43m", "property": "relaxed structure and formation energy", "method": {"name": "r²SCAN", "program": "dft", "known_error": "On alloys and other crystals with few anions or none in our tests, it missed measured formation enthalpies by 0.05 eV per atom and volumes by 1.5% on average. Its competing phases and elements may have used any of our builds. Put on one zero, their energies agreed within 0.13 meV per atom in nine of ten, but about one magnetic run in fifty ended in another state."}, "notes": ["A learned potential took the relaxation's first steps, and DFT finished it. No distortion of lower symmetry was looked for, except any that an order of spins or orbitals brings, so the crystal may be unstable against one.", "The hull is built from a list of measured and predicted phases of these elements, in the same method. Most of those were relaxed by a learned potential and then loosely by DFT, which in a few left the potential's cell as it was.", "In our tests the cohesive energies of 22 transition metals missed by 0.4 eV per atom on average, and a compound carries its elements' errors in proportion.", "The states at the Fermi level are averaged over about 0.1 eV.", "Our list of phases has no other structure of this formula, so none was compared."], "structure": {"cell": {"a": 7.316}, "sites": [["Ca", "4a", 0, 0, 0], ["La", "4b", 0.5, 0.5, 0.5], ["Pd", "4c", 0.25, 0.25, 0.25], ["Ga", "4d", 0.75, 0.75, 0.75]], "relaxed_in": "r²SCAN", "before_relaxation": {"source": "a calculated one from the Alexandria database", "space_group": "F-43m", "cell": {"a": 7.346}, "sites": [["Ca", "4a", 0, 0, 0], ["La", "4b", 0.5, 0.5, 0.5], ["Pd", "4c", 0.25, 0.25, 0.25], ["Ga", "4d", 0.75, 0.75, 0.75]]}}, "values": {"formation_energy_eV_per_atom": -0.618, "energy_above_hull_meV_per_atom": 105, "cohesive_energy_eV_per_atom": 3.86, "band_gap_eV": 0.0, "states_at_fermi_level_per_eV_per_atom": 0.74, "unenhanced_sommerfeld_coefficient_mJ_per_K2_per_mol_of_atoms": 1.73, "density_g_per_cm3": 6.02, "volume_Å3_per_atom": 24.47, "magnetic_order": "none", "dimensions_of_bonding": 3, "is_polar": false, "nearest_neighbours_Å": {"Ca–Ga": 3.17, "Ca–Pd": 3.17, "La–Pd": 3.17}, "neighbours": {"Ca": "4 Ga at 3.17 Å, 4 Pd at 3.17 Å and 6 La at 3.66 Å", "La": "4 Pd at 3.17 Å, 4 Ga at 3.17 Å and 6 Ca at 3.66 Å", "Pd": "4 Ca at 3.17 Å and 4 La at 3.17 Å", "Ga": "4 Ca at 3.17 Å and 4 La at 3.17 Å"}, "shortest_distances_of_other_pairs_Å": {"Pd–Ga": 3.66}, "lowest_mixture_of_other_formulas": [{"formula": "Ca5Pd2Ga", "space_group": "I4/mcm", "share_of_atoms": 0.4, "formation_energy_eV_per_atom": -0.56, "structure_is_from": "Alexandria"}, {"formula": "LaGa2", "space_group": "P6/mmm", "share_of_atoms": 0.3, "formation_energy_eV_per_atom": -0.819, "structure_is_from": "the Materials Project"}, {"formula": "LaPd", "space_group": "Cmcm", "share_of_atoms": 0.3, "formation_energy_eV_per_atom": -0.844, "structure_is_from": "the Materials Project"}], "energy_above_that_mixture_meV_per_atom": 105}, "notes_on_the_results": {"notes": ["The formation energy is relative to fcc Ca, double hcp La, fcc Pd (ferromagnetic in r²SCAN, unlike the real metal; the moments lower that metal by about 10 meV per Pd atom) and α-Ga.", "No lower state came from starting with parallel or opposed spins."]}, "run_times": {"relaxation_and_ground_state": ["The learned potential PET-MAD, first guess at the structure, which DFT may not use (4 atoms): 10 s on 4 vCPUs (AMD EPYC).", "r²SCAN single point, 9 runs: from 6 s (4 atoms, 7×7×7 k-mesh, light settings) to 35 s (8 atoms, 256 k-points, spin-polarised, light settings) on 4 vCPUs (Intel Xeon), summing to 1.8 min.", "r²SCAN relaxation, 2 runs (4 atoms, 4 steps): 8 s (7×7×7 k-mesh) and 20 s (13×13×13 k-mesh) on 4 vCPUs (Intel Xeon).", "r²SCAN single point with band energies (4 atoms, 432 k-points, bands at 96 k-points): 12 s on 4 vCPUs (Intel Xeon).", "Together these used 11 vCPU-minutes."]}}